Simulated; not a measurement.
{"formula": "LiHf(CO3)(PO4)", "space_group": "Pmn2_1", "property": "effective masses", "method": {"name": "r²SCAN without spin–orbit coupling or phonons, as the bare bands' conductivity masses, averaged over each edge's carriers at 300 K", "program": "The DFT code and BoltzTraP2 26.3.1"}, "notes": ["A carrier's mass is the harmonic mean over directions.", "The distance to the next band is the least at one k-point, among the states within 0.1 eV of the edge.", "A density-of-states mass gives the effective density of states at 300 K, and can lie under the conductivity mass where a band isn't parabolic.", "Values are capped at 50 mₑ. A heavier mass is only rough, and the interpolation's noise can make it far too light.", "Coordinates of k are in the reciprocal axes of the conventional cell.", "The remaining notes are on the crystal's structure and ground state.", "The gap in r²SCAN is typically 20 to 30% too narrow, by our tests."], "caution": "Some of these results are doubtful; see the notes after them.", "structure": {"cell": {"a": 5.62, "b": 9.844, "c": 6.587}, "sites": [["Li", "2a", 0, 0.0948, 0], ["Hf", "2a", 0, 0.6539, 0.4175], ["C", "2a", 0, 0.9121, 0.3491], ["P", "2a", 0, 0.5629, 0.9164], ["O", "2a", 0, 0.0232, 0.2647], ["O", "2a", 0, 0.6515, 0.1051], ["O", "2a", 0, 0.6528, 0.7277], ["O", "4b", 0.1944, 0.843, 0.3963], ["O", "4b", 0.2197, 0.4704, 0.9156]], "relaxed_in": "r²SCAN", "starting_structure": "a calculated one from the Alexandria database"}, "values": {"electron_mass_mₑ": 6.6, "electron_masses_by_direction_mₑ": {"along c": 3.4, "along a": 6.7, "along b": "over 50"}, "electron_density_of_states_mass_mₑ": 11, "effective_density_of_conduction_states_at_300_K_per_cm3": 9.6e+20, "conduction_bottom_at": "zone-boundary point k = (0.5, 0, 0.5)", "distance_to_the_next_conduction_band_eV": 0.0, "hole_mass_mₑ": 17, "hole_masses_by_direction_mₑ": {"along a": 7.2, "along c": 25, "along b": "over 50"}, "hole_density_of_states_mass_mₑ": 12, "effective_density_of_valence_states_at_300_K_per_cm3": 1.1e+21, "valence_top_at": "Γ", "distance_to_the_next_valence_band_eV": 0.0}, "ground_state": {"method": "r²SCAN", "program": "dft", "energy_above_hull_meV_per_atom": 56, "magnetic_order": "none"}, "notes_on_the_results": {"notes": ["Electrons, whose edge lies at the zone-boundary point k = (0.5, 0, 0.5): 3.43 mₑ along c, 6.68 along a and 74 along b, with a harmonic mean of 6.60. Their density-of-states mass, with all bands and valleys, is 11.4 mₑ. Two bands meet at the edge, to within 5 meV.", "Holes, whose edge lies at Γ: 7.17 mₑ along a, 25.4 along c and 1000 along b, with a harmonic mean of 16.7. Their density-of-states mass, with all bands and valleys, is 12.3 mₑ. At the edge's own wavevector, the next band lies 0.08 eV lower. Among the states within 0.1 eV of the edge, that vertical distance falls to zero.", "HSE06 puts the conduction bottom at Γ, so the electrons' masses may differ from these."], "on_the_method": {"known_error": "We have no test on bands as narrow as its electrons' and holes', whose masses depend strongly on the functional, and whose real carriers often hop as small polarons."}}, "run_times": {"this_property": ["r²SCAN single point with band energies, 5 runs (22 atoms, 24 k-points): from 10 s (bands at 36 k-points) to 66 s (bands at 211 k-points) on 16 vCPUs (Intel Xeon), summing to 3.0 min.", "BoltzTraP2, band interpolation and Boltzmann transport (22 atoms, 10 bands, 348 irreducible k-points): 4 s on 4 vCPUs (Intel Xeon).", "Together these used 49 vCPU-minutes."]}}